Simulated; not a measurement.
{"formula": "La2PtZn3Ga4", "space_group": "P-4m2", "property": "electric field gradients and quadrupole couplings", "method": {"name": "r²SCAN", "program": "dft", "known_error": "These runs use's own PAW data, which differ from the ground state's."}, "notes": ["The gradients are for atoms at rest. Vzz is the tensor's principal value of largest size. A coupling is the size of eQVzz/h, for the isotope's tabulated quadrupole moment Q (Stone, IAEA, INDC(NDS)-0833, 2021). A site's number counts its element's sites in the structure's order.", "Spin–orbit coupling is left out, which can move the gradients at and beside Pt. In our tests it moved some heavy elements' by next to nothing, and Bi's in Bi₂Se₃ by over half.", "We haven't compared a gradient at Pt with measurement, so the known error doesn't cover it."], "caution": "Some of these results are doubtful; see the notes after them.", "values": {"sites": {"La": {"Vzz_1e21_V_per_m2": -3.08, "asymmetry": 0.99, "isotope": "139La", "quadrupole_coupling_size_MHz": 15.4, "highest_NQR_line_MHz": 2.94}, "Pt": {"Vzz_1e21_V_per_m2": -8.55, "asymmetry": 0.0, "Vzz_axis": "along c"}, "Zn1": {"Vzz_1e21_V_per_m2": -2.03, "asymmetry": 0.0, "isotope": "67Zn", "quadrupole_coupling_size_MHz": 5.98, "highest_NQR_line_MHz": 1.79}, "Zn2": {"Vzz_1e21_V_per_m2": -0.38, "asymmetry": 0.78, "isotope": "67Zn", "quadrupole_coupling_size_MHz": 1.12, "highest_NQR_line_MHz": 0.307}, "Ga1": {"Vzz_1e21_V_per_m2": -7.7, "asymmetry": 0.0, "isotope": "69Ga", "quadrupole_coupling_size_MHz": 31.8, "highest_NQR_line_MHz": 15.9}, "Ga2": {"Vzz_1e21_V_per_m2": -6.93, "asymmetry": 0.0, "isotope": "69Ga", "quadrupole_coupling_size_MHz": 28.7, "highest_NQR_line_MHz": 14.3}, "Ga3": {"Vzz_1e21_V_per_m2": -2.89, "asymmetry": 0.1, "isotope": "69Ga", "quadrupole_coupling_size_MHz": 12.0, "highest_NQR_line_MHz": 5.99}}}, "structure": {"cell": {"a": 4.314, "c": 10.478}, "sites": [["La", "2g", 0, 0.5, 0.2476], ["Pt", "1a", 0, 0, 0], ["Zn", "1b", 0.5, 0.5, 0], ["Zn", "2g", 0, 0.5, 0.6332], ["Ga", "1c", 0.5, 0.5, 0.5], ["Ga", "1d", 0, 0, 0.5], ["Ga", "2g", 0, 0.5, 0.8715]], "relaxed_in": "r²SCAN", "starting_structure": "a calculated one from the Alexandria database"}, "ground_state": {"method": "r²SCAN", "program": "dft", "energy_above_hull_meV_per_atom": 44, "magnetic_order": "none"}, "notes_on_the_results": {"notes": ["By Löwdin's projections in the DFT code, Pt's d orbitals hold 9.04 electrons, and dxy + dx²−y² − (dxz + dyz)/2 − dz² is +0.03, with z along the axis of Vzz. These counts move charge from anions to cations, so they compare only between sites with like neighbours, and to about 0.03 electron. A positive imbalance makes Vzz more positive, but uneven p orbitals, which aren't counted, often outweigh it.", "The gradient at Pt is what is left of large parts that cancel.", "At La, Zn1, Zn2, Ga1, Ga2 and Ga3, a coarser mesh of k-points may change the gradient by up to a quarter, or by 0.04 × 10²¹ V/m² where it is small.", "Where the asymmetry is near 1, Vzz's sign and axis say little."]}, "run_times": {"this_property": ["r²SCAN single point with electric field gradients (10 atoms, 2,000 k-points): 3.9 min on 4 vCPUs (Intel Xeon).", "r²SCAN single point with electric field gradients on a coarser k-mesh as a check (10 atoms, 968 k-points): 1.9 min on 4 vCPUs (Intel Xeon).", "r²SCAN single point (10 atoms, 432 k-points): 38 s on 4 vCPUs (AMD EPYC).", "Together these used 25 vCPU-minutes."]}}